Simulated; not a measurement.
{"formula": "YH3", "space_group": "P6_3cm", "property": "band gap under pressure", "method": {"name": "r²SCAN, from cells of slightly less and more volume with the shape and atoms relaxed, at 0 K", "program": "dft", "known_error": "In our tests of r²SCAN on nine mostly stiff crystals without moments, the gap's dE/d ln V was on average 1.0 eV from the measured one and its dE/dP 7 meV per GPa, though a soft crystal's error per GPa can be many times that."}, "caution": "The crystal's structure or ground state is in some doubt; see the notes after the results.", "values": {"gap_slope_with_pressure_meV_per_GPa": -28.8, "gap_slope_with_log_volume_eV": 2.33, "least_direct_gap_slope_with_log_volume_eV": 2.33, "hydrostatic_bulk_modulus_GPa": 81.0}, "measured": ["Measured on YH3 (hexagonal (hcp metal sublattice), P-3c1): bulk modulus 71.9 GPa (pressure derivative 5.0, equation of state fit).", "Measured on YH3 (P-3c1): bulk modulus 77.5 GPa."], "structure": {"cell": {"a": 6.331, "c": 6.607}, "sites": [["Y", "6c", 0.3292, 0, 0], ["H", "2a", 0, 0, 0.0651], ["H", "4b", "1/3", "2/3", 0.4545], ["H", "6c", 0.3001, 0, 0.3403], ["H", "6c", 0.3571, 0, 0.6586]], "relaxed_in": "r²SCAN", "starting_structure": "a calculated one from the Materials Project"}, "ground_state": {"method": "r²SCAN", "program": "dft", "energy_above_hull_meV_per_atom": 0, "band_gap_eV": 0.14, "magnetic_order": "none"}, "notes_on_the_results": {"notes": ["With 1% less and more volume (steps of 0.01 in ln V), and the shape and atoms relaxed, the pressure changes by +0.82 and −0.80 GPa, which is a bulk modulus of 81.0 GPa. Each 1% of volume changes a by 0.30% and c by 0.40%.", "The r²SCAN gap changes by −23 meV when squeezed and by +23 meV when stretched, so dE/d ln V is 2.33 eV and dE/dP is −28.8 meV per GPa.", "The gap stays direct, so the least direct gap has nearly the same slope.", "The remaining notes are on the crystal's structure and ground state.", "In r²SCAN, a gap as narrow as this crystal's is often half the real one, or less."]}, "run_times": {"this_property": ["r²SCAN relaxation in a fixed cell, 5 runs (24 atoms, 6×6×6 k-mesh): from 7 s (1 step) to 14 s (3 steps) on 16 vCPUs, summing to 52 s.", "r²SCAN single point with band energies, 3 runs (24 atoms, 5×5×5 k-mesh, bands at 72 k-points): 7 to 12 s each on 16 vCPUs, summing to 30 s.", "Together these used 22 vCPU-minutes."]}}